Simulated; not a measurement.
{"formula": "Hf2FeIr2CuGa2", "space_group": "P-4m2", "property": "magnetic ground state among collinear orders", "method": {"name": "r²SCAN", "program": "dft", "known_error": "On metals of V to Ni other than oxides and halides in our tests, it told rightly whether a magnet has a net moment or is an antiferromagnet in 82 of 96, made strong magnets' net moments 14% too large on average, and gave moments to 13 of 22 that have no magnetic order. Its competing phases and elements may have used any of our builds. Put on one zero, their energies agreed within 0.13 meV per atom in nine of ten, but about one magnetic run in fifty ended in another state."}, "notes": ["The moments are spins alone, and a site's is that within a sphere whose radius is about 0.4 of its atom's shortest bond.", "A label such as Ir2 counts that element's sites, in the structure's order.", "The values with spin–orbit coupling rest on a further run, with no atom moved and the spins started along c. All the others leave it out.", "r²SCAN puts the magnetic metals Cr, Fe and Co too low in energy beside many of their compounds, so one that has been made can seem unstable, most of all where that element is among its competing phases.", "Plain r²SCAN's moments in the antiferromagnetic metals that we tested were about right where the measured ones are large, but 1 to 2 μB too high where those are about 2 μB or less. Plain r²SCAN also gives moments, small or large, to many metals that have no magnetic order."], "caution": "Some of these results are doubtful; see the notes after them.", "structure": {"cell": {"a": 4.394, "c": 6.267}, "sites": [["Hf", "2g", 0, 0.5, 0.2481], ["Fe", "1a", 0, 0, 0], ["Ir", "1b", 0.5, 0.5, 0], ["Ir", "1d", 0, 0, 0.5], ["Cu", "1c", 0.5, 0.5, 0.5], ["Ga", "2g", 0, 0.5, 0.755]], "relaxed_in": "r²SCAN", "starting_structure": "a calculated one from the Open Quantum Materials Database"}, "values": {"magnetic_order": "antiferromagnetic", "kind_of_order_is_decided_in_this_method": true, "net_moment_μB_per_formula_unit": 0.0, "site_moments_μB": {"Fe": [2.3, -2.3], "Ir2": [0.1, -0.1]}, "with_spin_orbit": {"sizes_of_spin_moments_μB": {"Fe": 2.3}}, "without_it_on_the_same_k_points": {"sizes_of_spin_moments_μB": {"Fe": 2.26}}, "list_of_orders": [{"order": "the ground state's order (spins opposed in all of the Fe–Fe pairs at 4.37 Å and none at 6.32 Å)", "energy_meV_per_magnetic_atom": -92}, {"order": "spins opposed in all of the Fe–Fe pairs at 4.37 Å and half at 6.32 Å", "energy_meV_per_magnetic_atom": -75}, {"order": "spins opposed in all of the Fe–Fe pairs at 4.37 Å and all at 6.32 Å", "energy_meV_per_magnetic_atom": -59}, {"order": "parallel spins (1.6 μB on Fe)", "energy_meV_per_magnetic_atom": 0}]}, "ground_state": {"method": "r²SCAN", "program": "dft", "energy_above_hull_meV_per_atom": 117}, "notes_on_the_results": {"notes": ["By their coarse meshes of k-points, the list's energies can be several meV off.", "Spins are opposed in all of the Fe–Fe pairs at 4.39 Å and in none at 6.21 Å. The spins form alternating (110) layers, 3.1 Å apart.", "This is the lowest state found from 13 collinear starts. The list's distances and energies, per Fe, are from rougher runs with fewer k-points, on the structure relaxed from parallel spins. With the two compared states relaxed and with the full k-points, this state lies 104 meV per Fe below parallel spins. The list leaves out further states, from +13.4 up."]}}